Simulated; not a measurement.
{"formula": "RbCeHgSe3", "space_group": "Cmcm", "property": "band gap", "method": {"name": "HSE06, without phonons or spin–orbit coupling", "program": "dft", "known_error": "We have no test on such magnets, and in our tests on 44 magnetic insulators of 3d metals HSE06 missed the measured gap by 0.7 eV on average."}, "notes": ["Spin–orbit coupling, which is left out, splits a partly filled f shell, and may change this gap markedly.", "The remaining notes are on the crystal's structure and ground state.", "r²SCAN leaves the 4f electron of trivalent Ce at the Fermi level, which can make an insulator a metal. A partly filled 4f shell has several states in r²SCAN, and a calculation can end in one that is up to 0.1 eV per atom above the lowest.", "r²SCAN+rVV10 can choose the wrong magnetic order, or give one to a crystal that really has none."], "caution": "The crystal's structure or ground state is in some doubt; see the notes after the results.", "values": {"band_gap_eV": 2.29, "gap_type": "direct", "valence_top_at": "Γ", "conduction_bottom_at": "Γ", "least_direct_gap_eV": 2.29, "band_gap_with_spin_orbit_eV": null}, "structure": {"cell": {"a": 4.37, "b": 14.964, "c": 11.31}, "sites": [["Rb", "4c", 0, 0.2542, 0.25], ["Ce", "4a", 0, 0, 0], ["Hg", "4c", 0, 0.5437, 0.25], ["Se", "4c", 0, 0.9314, 0.25], ["Se", "8f", 0, 0.3681, 0.5513]], "relaxed_in": "r²SCAN+rVV10", "starting_structure": "a calculated one, made by putting other elements into a structure from the Materials Project or the Crystallography Open Database and relaxing it with the learned potential PET-OMat"}, "ground_state": {"method": "r²SCAN+rVV10", "program": "dft", "energy_above_hull_meV_per_atom": 0, "band_gap_eV": 0.46, "band_gap_with_spin_orbit_eV": 0.42, "magnetic_order": "antiferromagnetic", "kind_of_order_is_decided_in_this_method": false}, "notes_on_the_results": {"notes": ["HSE06 with spin–orbit coupling isn't set up here for magnets. The change that the coupling makes in r²SCAN+rVV10 would leave a gap of 2.25 eV, but what it does to this partly filled shell there needn't hold in HSE06.", "The remaining notes are on the crystal's structure and ground state.", "The magnetic order is undecided, since the lowest states are too close to rank with confidence."]}, "run_times": {"this_property": ["HSE06 single point with band energies (12 atoms, 24 k-points, bands at 4 k-points, spin-polarised): 8.4 min on 16 vCPUs (Intel Xeon)."]}}